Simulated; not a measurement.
{"formula": "Ni3Si2", "space_group": "Fdd2", "property": "relaxed structure and formation energy", "method": {"name": "r²SCAN", "program": "dft", "known_error": "On alloys and other crystals with few anions or none in our tests, it missed measured formation enthalpies by 0.05 eV per atom and volumes by 1.5% on average. Its competing phases and elements may have used any of our builds. Put on one zero, their energies agreed within 0.13 meV per atom in nine of ten, but about one magnetic run in fifty ended in another state."}, "notes": ["A learned potential took the relaxation's first steps, and DFT finished it. No distortion of lower symmetry was looked for, except any that an order of spins or orbitals brings, so the crystal may be unstable against one.", "The hull is built from a list of measured and predicted phases of these elements, in the same method. Most of those were relaxed by a learned potential and then loosely by DFT, which in a few left the potential's cell as it was.", "In our tests the cohesive energies of 22 transition metals missed by 0.4 eV per atom on average, and a compound carries its elements' errors in proportion.", "The states at the Fermi level are averaged over about 0.1 eV.", "A label such as Ni1 counts that element's sites, in the structure's order.", "The formation energy is relative to ferromagnetic fcc Ni and diamond Si."], "values": {"formation_energy_eV_per_atom": -0.428, "energy_above_hull_meV_per_atom": 80, "cohesive_energy_eV_per_atom": 5.09, "band_gap_eV": 0.0, "states_at_fermi_level_per_eV_per_atom": 0.29, "unenhanced_sommerfeld_coefficient_mJ_per_K2_per_mol_of_atoms": 0.68, "density_g_per_cm3": 7.19, "volume_Å3_per_atom": 10.73, "magnetic_order": "none", "dimensions_of_bonding": 3, "is_polar": true, "nearest_neighbours_Å": {"Ni–Si": 2.3}, "neighbours": {"Ni1": "6 Si (2 at 2.30, 2 at 2.33 and 2 at 2.59 Å) and 6 Ni (2 at 2.55 and 4 at 2.60 Å) [distorted anticuboctahedron]", "Ni2": "6 Si at 2.35 to 2.64 Å and 6 Ni at 2.40 to 2.60 Å", "Si": "9 Ni at 2.30 to 2.64 Å and 2 Si at 2.59 Å"}, "lowest_mixture_of_other_formulas": [{"formula": "Ni2Si", "space_group": "Pnma", "share_of_atoms": 0.6, "formation_energy_eV_per_atom": -0.529, "structure_is_from": "the Materials Project"}, {"formula": "NiSi", "space_group": "Pnma", "share_of_atoms": 0.4, "formation_energy_eV_per_atom": -0.475, "structure_is_from": "the Materials Project"}], "energy_above_that_mixture_meV_per_atom": 80}, "measured": ["Measured on Ni3Si2 (orthorhombic, Cmc21): density 6.71 g/cm³ (calculated from X-ray lattice constants).", "Measured on Ni3Si2 (orthorhombic, Cmc21): formation enthalpy -224 kJ/mol (298 K).", "Measured on Ni3Si2 (Cmc21): formation enthalpy -232.3 kJ/mol (298 K).", "Measured on Ni3Si2 (Cmc21): formation enthalpy -55.5 kcal/mol (298 K)."], "structure": {"cell": {"a": 8.294, "b": 11.571, "c": 4.47}, "sites": [["Ni", "8a", 0, 0, 0], ["Ni", "16b", 0.0509, 0.1048, 0.4933], ["Si", "16b", 0.0328, 0.199, 0.9566]], "relaxed_in": "r²SCAN", "before_relaxation": {"source": "a calculated one from the Alexandria database", "space_group": "Fdd2", "cell": {"a": 8.422, "b": 11.677, "c": 4.517}, "sites": [["Ni", "8a", 0, 0, 0], ["Ni", "16b", 0.053, 0.1043, 0.4943], ["Si", "16b", 0.0338, 0.1991, 0.9569]]}}, "notes_on_the_results": {"notes": ["Another structure of this formula, one from the Materials Project in space group Cmcm, lies 76 meV per atom below the crystal. That structure has a formation energy of −0.504 eV per atom and 11.1 Å³ per atom, and is listed with 40 atoms in its primitive cell. On its own mesh of k-points, that structure's gap is zero in r²SCAN.", "No lower state came from starting with parallel spins.", "Its electrons could fill whole bands, but these overlap the next by at least 1.06 eV."]}, "run_times": {"relaxation_and_ground_state": ["The learned potential PET-OMat, first guess at the structure, which DFT may not use (10 atoms): 10 s on 4 vCPUs (AMD EPYC).", "r²SCAN single point, 5 runs (10 atoms): from 11 s (324 k-points, light settings) to 24 s (864 k-points) on 4 vCPUs (AMD EPYC), summing to 91 s.", "r²SCAN relaxation (10 atoms, 480 k-points, 7 steps): 12 s on 16 vCPUs (AMD EPYC).", "r²SCAN single point with band energies (10 atoms, 480 k-points, bands at 313 k-points): 15 s on 16 vCPUs (AMD EPYC).", "Together these used 14 vCPU-minutes."]}}